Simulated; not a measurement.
{"formula": "Ba2GeO4", "space_group": "P2_1/c", "property": "refractive index and optical absorption", "method": {"name": "r²SCAN by independent particles, moved to HSE06's gap, without excitons, local fields, phonons or spin–orbit coupling", "program": "dft", "known_error": "In our tests on 54 crystals with direct gaps over 1.2 eV, it missed the refractive index measured below the gap by 3% on average, while Abbe numbers were about a quarter too high, and absorption near the edge was often only half the measured."}, "notes": ["The remaining notes are on the crystal's structure and ground state.", "The gap in r²SCAN is typically 20 to 30% too narrow, by our tests."], "values": {"refractive_index_at_long_wavelengths": 1.73, "electronic_permittivity": 3.01, "refractive_index_at_589_nm": 1.76, "refractive_index_at_589_nm_by_polarisation": {"at 20° from a": 1.74, "along b": 1.77, "at 25° from c": 1.77}, "birefringence_at_long_wavelengths": 0.024, "birefringence_at_589_nm": 0.026, "abbe_number": 45, "onset_of_direct_absorption_at_1_per_μm_eV": 5.57, "onset_above_band_gap_eV": 0.4, "onset_of_direct_absorption_at_10_per_μm_eV": 6.31, "direct_absorption_at_589_nm_per_μm": 0, "efficiency_of_an_ideal_solar_cell_0.5_μm_thick_by_direct_absorption_percent": 0.0}, "measured": ["Measured on Ba2GeO4 (orthorhombic, Pnma): refractive index 1.83 (at 589 nm, least principal value).", "Measured on Ba2GeO4 (orthorhombic, Pnma): refractive index 1.87 (at 589 nm, greatest principal value)."], "structure": {"cell": {"a": 9.049, "b": 11.055, "c": 11.087, "beta": 95.42}, "sites": [["Ba", "4e", 0.0786, 0.0722, 0.2946], ["Ba", "4e", 0.1908, 0.0818, 0.9307], ["Ba", "4e", 0.3387, 0.0835, 0.5885], ["Ba", "4e", 0.366, 0.7077, 0.5697], ["Ge", "4e", 0.0267, 0.702, 0.9253], ["Ge", "4e", 0.4449, 0.0748, 0.2004], ["O", "4e", 0.0591, 0.1434, 0.7124], ["O", "4e", 0.0881, 0.647, 0.4125], ["O", "4e", 0.1185, 0.2043, 0.4788], ["O", "4e", 0.17, 0.6077, 0.9906], ["O", "4e", 0.2721, 0.0064, 0.1527], ["O", "4e", 0.4231, 0.0392, 0.8216], ["O", "4e", 0.4541, 0.1081, 0.3574], ["O", "4e", 0.4673, 0.2013, 0.1081]], "relaxed_in": "r²SCAN", "starting_structure": "a calculated one from the Materials Project"}, "ground_state": {"method": "r²SCAN", "program": "dft", "energy_above_hull_meV_per_atom": 56, "magnetic_order": "none"}, "notes_on_the_results": {"notes": ["Every transition is moved up by 1.04 eV, which makes the least direct gap 5.23 eV, as in HSE06. The band gap in HSE06 is 5.17 eV, and without phonons nothing is absorbed between the two.", "The transition across r²SCAN's least direct gap, at Γ, is forbidden or nearly so: its Kane energy 2|p|²/m is under 0.01 eV. The first transition at that point whose mean Kane energy is 1 eV or more lies 0.57 eV higher.", "Direct absorption that is under 1 per μm, but can still matter in a thick piece, begins at the least direct gap of 5.23 eV.", "Some polarisation reaches 1 per μm at 5.54 eV, and at 5.65 eV all of them do, a spread of 0.10 eV. The first polarisation lies along b and the last at 38° from c, 90° apart.", "Up to 12 eV, the mean ε₂, smoothed by 0.1 eV, has a peak of 3.5 at 8.1 eV.", "The onsets share the error of HSE06's gap. In our tests on crystals other than halides to which it gave 4 to 6 eV, HSE06 missed 14 measured band gaps by 0.4 eV on average, nearly always too narrow, and 28 edges of absorption by as much, either way.", "The remaining notes are on the crystal's structure and ground state.", "The crystal lies 56 meV per atom above another structure of this formula, one from the Materials Project in space group P2_1/c too but with its atoms arranged differently."]}, "run_times": {"this_property": ["HSE06 single point with band energies (56 atoms, 6 k-points, bands at 6 k-points): 59 s on 32 vCPUs (AMD EPYC).", "r²SCAN single point with independent-particle optics (56 atoms, 3×3×3 k-mesh, 524 bands, k·p interpolation between the k-points): 2.3 min on 16 vCPUs (AMD EPYC).", "r²SCAN single point with independent-particle optics (56 atoms, 3×3×3 k-mesh, 1 k-point for the optics, 192 empty bands): 71 s on 16 vCPUs (AMD EPYC).", "Together these used 88 vCPU-minutes."]}}